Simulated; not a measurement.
{"formula": "Ba4GdSbO8", "space_group": "Cmmm", "property": "Mössbauer parameters", "of": {"nucleus": "155Gd"}, "method": {"name": "r²SCAN", "program": "dft", "known_error": "In our tests its isomer shifts missed 17 measured ones by 0.02 mm/s on average, of a range of 0.7."}, "notes": ["The parameters are for atoms at rest. Velocities are for the γ ray of 86.5 keV. The coupling is eQVzz, for the ground level's tabulated quadrupole moment Q of +1270 mb (Stone, IAEA, INDC(NDS)-0833, 2021).", "The isomer shift is against a source in SmPd₃, from the density at the nucleus by a straight line that is fitted to the measured shifts of 17 sites. Thirteen of those sites are in closely related silicides, and none is in an oxide. In our tests on three metals, Vzz was 0.4 to 1.6 times the measured one.", "Spin–orbit coupling is left out, which can move the gradients at and beside Gd and Sb. In our tests it moved some heavy elements' by next to nothing, and Bi's in Bi₂Se₃ by over half.", "The gradients are those of the magnetic state, whose order, uneven filling of the orbitals or slight distortion can give a site a gradient or an asymmetry that the structure's symmetry forbids.", "The remaining notes are on the crystal's structure and ground state.", "The gap in r²SCAN is typically 20 to 30% too narrow, by our tests.", "r²SCAN can choose the wrong magnetic order, or give one to a crystal that really has none."], "caution": "The crystal's structure or ground state is in some doubt; see the notes after the results.", "structure": {"cell": {"a": 5.972, "b": 13.518, "c": 6.008}, "sites": [["Ba", "4i", 0, 0.3533, 0], ["Ba", "4j", 0, 0.1486, 0.5], ["Gd", "2a", 0, 0, 0], ["Sb", "2c", 0.5, 0, 0.5], ["O", "4i", 0, 0.1681, 0], ["O", "4j", 0, 0.3493, 0.5], ["O", "8o", 0.2633, 0, 0.2693]], "relaxed_in": "r²SCAN", "starting_structure": "a guess, made by putting other elements into another crystal's structure, and relaxing or resizing it with learned potentials"}, "values": {"sites": {"Gd": {"isomer_shift_mm_per_s": 0.44, "quadrupole_coupling_mm_per_s": -5.33, "Vzz_1e21_V_per_m2": -12.1, "asymmetry": 0.33, "Vzz_axis": "along b (towards a neighbouring O)"}}}, "ground_state": {"method": "r²SCAN", "program": "dft", "energy_above_hull_meV_per_atom": 0, "magnetic_order": "ferromagnetic", "kind_of_order_is_decided_in_this_method": false}, "notes_on_the_results": {"notes": ["No hyperfine field is given, since in our tests at Eu and Gd its contact part was 3 to 8 times the whole measured field.", "The remaining notes are on the crystal's structure and ground state.", "The magnetic order is undecided, since the lowest states are too close to rank with confidence.", "The gap depends on the order: in r²SCAN and on the same k-points, another state, with opposed spins and no net moment, has a gap that is 0.05 eV wider."]}, "run_times": {"this_property": ["r²SCAN single point with electric field gradients (14 atoms, 192 k-points, spin-polarised): 30 s on 16 vCPUs (Intel Xeon)."]}}